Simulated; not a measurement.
{"material": "amorphous SiO₂/largely crystalline HfO₂ with an oxide layer of 75% Ba and 25% Lu", "family": "dipole layers between amorphous silica and largely crystalline hafnia", "design": {"dopant": "Ba", "codopant": "Lu", "share": 25}, "added_cations_1e14_per_cm2": {"Ba": 5.44, "Lu": 1.81}, "method": "Learned potentials made this structure. NEP89 quenched the two films, and PET-MAD relaxed them, and then, with every mass set to 25 u, melted the middle of the stack at 5000 K, held it at 3200 K for 4.5 ps, cooled it to 1400 K in 9 ps and then to 100 K, and relaxed it. r²SCAN at 500 eV (PAW, Γ point, dipole correction) then relaxed it for up to 12 steps, towards 0.12 eV/Å. Atoms tagged 0 stayed where the potentials put them, and those tagged 2 moved as one body. The undoped stacks' and crystalline oxides' values were calculated beforehand in the DFT code, with the same PAW files. A threshold shift is the vacuum step of a blank, which is the same stack with a layer of HfO₂, less this stack's.", "check_against_measurements": "This method missed its check: for six elements, differences between mean shifts were 0.32 V off, where 0.25 was allowed and predicting no change gives 0.44. That supports a large change's direction, and not its size. The other quantities are unchecked. No measured shift was compared for Ba. No measured shift was compared for Lu.", "limits": "There is no silicon channel, gate metal or fixed charge, and the layer was put at the interface by hand. The potentials have no explicit long-range electrostatics. PET-MAD's energies favour large dipoles more than r²SCAN's do, so it probably exaggerates differences between layers. The slab's free faces can set its gap. The melt's height is fixed by an assumed volume for each oxide, which the added thickness mostly repeats.", "note": "This is one small glass. Its step scatters from glass to glass by 0.6 to 1.2 V, depending on the layer, so only the mean of many is a prediction. A state's shares are as the DFT code divides it among the atoms, and another division would give other shares.", "zero_of_the_shifts": "The blank only adds HfO₂ to HfO₂, which should shift nothing, yet its vacuum step lies 0.26 ± 0.05 V from that of the stack with no layer, for an unknown cause. So the zero of these shifts is unsure by about that much, and those from the blank were mostly more negative than the measured ones.", "threshold_shift_of_all_cells_V": {"mean": -1.091, "standard_error": 0.083, "cells": 128, "mean_from_the_stack_with_no_layer": -0.827}, "r2SCAN": {"vacuum_step_hafnia_less_silica_eV": -0.547, "slab_gap_eV": 4.089, "highest_filled_state_shares": {"O": 0.94, "Si": 0.0, "Hf": 0.04, "Ba": 0.02, "Lu": 0.0}, "lowest_empty_state_shares": {"O": 0.39, "Si": 0.0, "Hf": 0.6, "Ba": 0.0, "Lu": 0.0}, "threshold_shift_V": -0.914, "largest_force_left_eV_per_angstrom": 0.08, "dopants": {"Ba": {"effective_coordination_number": 5.01, "oxygen_bond_angstrom": 2.673, "share_of_its_oxygens_on_Si": 0.64, "share_of_its_oxygens_on_Hf": 0.4}, "Lu": {"effective_coordination_number": 6.21, "oxygen_bond_angstrom": 2.252, "share_of_its_oxygens_on_Si": 0.0, "share_of_its_oxygens_on_Hf": 1.0}}, "Si_O_Si_bridges": 44, "oxygens_on_one_Si": 8, "O_O_bonds": 0}, "structure_from_the_learned_potentials": {"cell_angstrom": [10.5, 10.5, 30.0], "elements": "O Si O O O O O O O O O O O Si Si Si O O Si Si O O O O Si Si O Si Si O Si O Si O O O O Si O Si Si O O O Si O O O O O Si O O O O O O O Si O Si O Si O O Si Si Si Si O O O Hf O O Hf Hf O O O O O O O O O O O O Hf O O O Hf O Hf O O O O O O Hf O Hf O O Hf Hf Hf O O Hf O O O Hf Hf O O O O Hf O Hf Hf O Hf O Hf O Hf O O Hf Hf O O O Hf O O O Hf Ba Ba O O Ba O O O Ba Ba Lu O O O O Lu Ba", "tags": "01100111000100001100110111110001100100111000001010010110000111100011001111121122222111212221111211212221112211212222112211212122112221122211121211111111111111111", "positions_angstrom": [[9.02, 7.674, 6.344], [9.022, 8.919, 12.234], [3.292, 7.824, 11.114], [6.569, 7.898, 8.954], [5.704, 0.952, 7.996], [9.553, 1.988, 12.429], [9.393, 7.789, 13.366], [2.349, 1.566, 10.262], [7.184, 9.766, 6.406], [5.627, 4.313, 5.778], [6.888, 3.154, 7.663], [1.882, 4.559, 11.395], [9.786, 10.264, 6.304], [10.114, 6.482, 6.682], [3.222, 9.884, 6.624], [6.782, 3.162, 6.035], [10.117, 0.565, 14.588], [10.253, 9.982, 12.078], [4.653, 4.762, 7.044], [9.652, 3.538, 6.319], [5.77, 5.966, 10.714], [1.692, 9.409, 9.894], [3.261, 10.345, 8.177], [5.742, 2.52, 10.07], [6.234, 5.428, 12.211], [1.998, 7.806, 10.078], [3.432, 10.396, 11.864], [9.026, 6.184, 13.418], [9.175, 4.836, 8.941], [6.327, 1.685, 5.544], [5.993, 0.391, 6.472], [7.186, 10.356, 10.181], [3.814, 8.872, 12.303], [0.166, 2.249, 6.177], [3.303, 5.57, 6.62], [10.321, 5.437, 12.762], [5.41, 5.811, 8.01], [2.508, 6.942, 7.036], [5.447, 9.022, 12.37], [5.531, 2.45, 11.706], [7.646, 8.959, 9.654], [2.224, 7.022, 8.629], [3.272, 8.268, 6.544], [9.987, 6.098, 8.274], [8.67, 9.215, 6.835], [1.891, 0.118, 6.003], [8.53, 8.228, 10.86], [4.352, 3.371, 7.88], [6.192, 1.18, 12.44], [10.084, 5.055, 5.872], [0.534, 0.724, 6.707], [9.901, 4.5, 10.329], [1.067, 7.062, 6.325], [1.559, 1.356, 12.869], [6.322, 3.759, 12.214], [8.748, 9.251, 8.456], [8.274, 3.358, 5.463], [9.363, 3.619, 7.902], [5.638, 2.512, 8.469], [3.948, 2.468, 12.112], [6.301, 10.186, 13.139], [7.783, 5.873, 12.44], [0.532, 5.322, 11.249], [4.597, 10.316, 5.904], [0.81, 0.624, 8.336], [6.348, 6.304, 9.21], [2.789, 1.359, 11.844], [10.49, 0.841, 13.054], [2.168, 0.381, 9.226], [7.698, 5.417, 9.205], [7.87, 9.746, 13.015], [0.807, 6.92, 10.794], [0.325, 7.668, 19.138], [7.507, 7.158, 16.996], [9.1, 8.951, 18.734], [2.014, 0.8, 24.104], [2.03, 10.281, 20.379], [3.699, 6.156, 20.648], [3.763, 7.199, 24.536], [3.763, 10.006, 24.477], [7.262, 10.008, 24.484], [7.265, 1.949, 24.535], [3.764, 4.757, 24.482], [7.334, 8.868, 20.787], [7.262, 3.973, 20.725], [3.772, 8.915, 20.83], [9.004, 4.803, 22.528], [7.459, 3.934, 16.918], [9.012, 7.525, 22.721], [9.013, 0.803, 24.107], [5.512, 10.051, 22.523], [4.036, 7.475, 17.188], [2.082, 6.351, 18.794], [5.541, 10.419, 20.313], [0.235, 8.902, 20.844], [2.014, 6.051, 24.109], [0.304, 6.183, 20.567], [5.5, 1.236, 18.666], [9.003, 10.052, 22.523], [0.237, 0.925, 20.678], [7.262, 4.759, 24.49], [5.513, 4.803, 22.528], [5.515, 0.802, 24.108], [8.592, 6.328, 19.193], [5.344, 4.914, 20.41], [1.996, 8.866, 18.888], [3.763, 1.947, 24.534], [0.264, 3.388, 23.009], [0.252, 2.285, 19.19], [2.034, 5.028, 20.42], [2.011, 4.799, 22.526], [9.107, 1.241, 18.672], [3.766, 8.637, 23.006], [2.014, 2.272, 22.717], [5.514, 7.524, 22.723], [2.011, 10.048, 22.521], [3.842, 7.634, 19.136], [9.158, 4.92, 20.464], [0.261, 10.007, 24.474], [0.264, 7.199, 24.534], [5.27, 3.879, 18.746], [1.897, 1.157, 18.737], [0.264, 8.636, 23.005], [3.749, 0.897, 20.605], [7.264, 3.392, 23.012], [8.977, 10.333, 20.331], [7.265, 7.201, 24.537], [3.764, 3.388, 23.008], [10.382, 4.202, 16.418], [8.799, 5.413, 17.078], [0.265, 1.948, 24.534], [9.012, 6.053, 24.112], [5.516, 2.275, 22.723], [5.529, 9.061, 18.787], [7.23, 7.863, 18.885], [5.515, 6.052, 24.112], [9.014, 2.276, 22.72], [0.262, 4.757, 24.48], [7.296, 0.972, 20.528], [1.459, 5.145, 17.143], [3.668, 3.636, 20.857], [2.014, 7.522, 22.719], [5.783, 6.549, 19.36], [7.263, 8.642, 23.009], [5.348, 5.537, 16.21], [2.79, 5.778, 13.382], [1.845, 3.796, 18.701], [2.824, 4.968, 15.852], [9.016, 1.491, 10.068], [0.312, 3.604, 20.874], [0.033, 6.725, 17.288], [8.723, 5.727, 14.925], [3.861, 9.571, 15.948], [8.727, 2.944, 14.634], [7.219, 2.586, 18.799], [9.326, 3.869, 18.799], [5.308, 5.818, 13.432], [6.047, 10.255, 14.722], [3.21, 8.436, 13.711], [3.726, 2.35, 19.075], [8.621, 9.242, 15.691]]}, "structure_after_r2SCAN": {"cell_angstrom": [10.5, 10.5, 30.0], "elements": "O Si O O O O O O O O O O O Si Si Si O O Si Si O O O O Si Si O Si Si O Si O Si O O O O Si O Si Si O O O Si O O O O O Si O O O O O O O Si O Si O Si O O Si Si Si Si O O O Hf O O Hf Hf O O O O O O O O O O O O Hf O O O Hf O Hf O O O O O O Hf O Hf O O Hf Hf Hf O O Hf O O O Hf Hf O O O O Hf O Hf Hf O Hf O Hf O Hf O O Hf Hf O O O Hf O O O Hf Ba Ba O O Ba O O O Ba Ba Lu O O O O Lu Ba", "tags": "01100111000100001100110111110001100100111000001010010110000111100011001111121122222111212221111211212221112211212222112211212122112221122211121211111111111111111", "positions_angstrom": [[9.02, 7.674, 6.344], [9.121, 8.963, 12.164], [3.379, 7.899, 11.032], [6.569, 7.898, 8.954], [5.704, 0.952, 7.996], [9.722, 2.026, 12.287], [9.473, 7.811, 13.274], [2.34, 1.632, 10.193], [7.184, 9.766, 6.406], [5.627, 4.313, 5.778], [6.888, 3.154, 7.663], [1.904, 4.519, 11.378], [9.786, 10.264, 6.304], [10.114, 6.482, 6.682], [3.222, 9.884, 6.624], [6.782, 3.162, 6.035], [10.205, 0.651, 14.499], [10.362, 10.004, 12.021], [4.653, 4.762, 7.044], [9.652, 3.538, 6.319], [5.703, 5.954, 10.664], [1.677, 9.413, 9.886], [3.261, 10.345, 8.177], [5.811, 2.551, 10.057], [6.24, 5.485, 12.147], [2.035, 7.822, 10.065], [3.6, 10.497, 11.599], [9.006, 6.23, 13.265], [9.175, 4.836, 8.941], [6.327, 1.685, 5.544], [5.993, 0.391, 6.472], [7.164, 10.359, 10.159], [3.914, 9.001, 12.173], [0.166, 2.249, 6.177], [3.303, 5.57, 6.62], [10.296, 5.419, 12.695], [5.41, 5.811, 8.01], [2.508, 6.942, 7.036], [5.548, 9.092, 12.297], [5.608, 2.509, 11.686], [7.643, 8.965, 9.643], [2.224, 7.022, 8.629], [3.272, 8.268, 6.544], [9.987, 6.098, 8.274], [8.67, 9.215, 6.835], [1.891, 0.118, 6.003], [8.598, 8.271, 10.807], [4.352, 3.371, 7.88], [6.307, 1.261, 12.418], [10.084, 5.055, 5.872], [0.534, 0.724, 6.707], [9.926, 4.488, 10.303], [1.067, 7.062, 6.325], [1.707, 1.321, 12.824], [6.393, 3.823, 12.199], [8.748, 9.251, 8.456], [8.274, 3.358, 5.463], [9.363, 3.619, 7.902], [5.638, 2.512, 8.469], [4.026, 2.529, 12.063], [6.415, 10.242, 13.068], [7.777, 6.008, 12.245], [0.563, 5.287, 11.22], [4.597, 10.316, 5.904], [0.81, 0.624, 8.336], [6.348, 6.304, 9.21], [2.878, 1.428, 11.742], [10.614, 0.881, 12.973], [2.168, 0.381, 9.226], [7.698, 5.417, 9.205], [7.981, 9.822, 12.921], [0.892, 6.904, 10.821], [0.166, 7.795, 18.819], [7.357, 7.253, 16.693], [8.943, 9.09, 18.388], [1.852, 0.96, 23.748], [1.864, 10.43, 20.02], [3.539, 6.283, 20.3], [3.6, 7.359, 24.179], [3.6, 10.166, 24.12], [7.099, 10.168, 24.128], [7.102, 2.109, 24.178], [3.601, 4.917, 24.125], [7.165, 9.026, 20.43], [7.097, 4.108, 20.37], [3.62, 9.066, 20.476], [8.841, 4.963, 22.172], [7.34, 4.01, 16.614], [8.85, 7.685, 22.364], [8.85, 0.963, 23.75], [5.349, 10.211, 22.166], [3.858, 7.577, 16.878], [1.901, 6.492, 18.474], [5.372, 10.551, 19.954], [0.068, 9.055, 20.488], [1.851, 6.211, 23.752], [0.146, 6.32, 20.242], [5.319, 1.352, 18.271], [8.84, 10.212, 22.166], [0.067, 1.078, 20.306], [7.099, 4.919, 24.133], [5.35, 4.963, 22.171], [5.352, 0.962, 23.752], [8.438, 6.486, 18.898], [5.184, 5.041, 20.063], [1.833, 9.003, 18.549], [3.601, 2.107, 24.178], [0.102, 3.548, 22.652], [0.091, 2.424, 18.814], [1.869, 5.158, 20.082], [1.848, 4.959, 22.17], [8.942, 1.384, 18.291], [3.603, 8.797, 22.649], [1.852, 2.432, 22.36], [5.351, 7.684, 22.366], [1.848, 10.208, 22.165], [3.671, 7.752, 18.814], [9.002, 5.057, 20.132], [0.099, 10.167, 24.118], [0.102, 7.359, 24.178], [5.101, 4.018, 18.385], [1.73, 1.286, 18.37], [0.102, 8.796, 22.648], [3.587, 1.044, 20.242], [7.101, 3.552, 22.655], [8.81, 10.482, 19.973], [7.102, 7.361, 24.18], [3.602, 3.548, 22.652], [10.271, 4.291, 16.154], [8.669, 5.505, 16.817], [0.103, 2.108, 24.177], [8.85, 6.213, 23.755], [5.353, 2.435, 22.366], [5.359, 9.194, 18.419], [7.062, 7.994, 18.545], [5.352, 6.212, 23.756], [8.851, 2.436, 22.364], [0.1, 4.917, 24.123], [7.122, 1.118, 20.154], [1.33, 5.282, 16.822], [3.513, 3.772, 20.505], [1.851, 7.682, 22.362], [5.634, 6.682, 19.042], [7.1, 8.802, 22.652], [5.245, 5.612, 16.01], [2.782, 6.03, 13.232], [1.7, 3.927, 18.361], [2.708, 5.051, 15.567], [9.012, 1.488, 10.007], [0.158, 3.741, 20.52], [-0.133, 6.873, 16.944], [8.584, 5.753, 14.72], [3.956, 9.8, 15.849], [8.688, 2.96, 14.456], [7.038, 2.71, 18.453], [9.178, 4.022, 18.466], [5.306, 5.897, 13.346], [6.18, 10.319, 14.648], [3.251, 8.67, 13.576], [3.554, 2.492, 18.712], [8.76, 9.305, 15.615]]}, "run_times": ["melt and quench of 2 cells with the learned potential PET-MAD, 64 runs (161 atoms): 1,954 to 5,116 s each on 4 vCPUs (AMD EPYC, Intel Xeon).", "r²SCAN relaxation, 128 runs (161 atoms): 110 to 1,022 s each on 16 vCPUs (AMD EPYC, Intel Xeon).", "HSE06 single point, 4 runs (161 atoms): 421 to 685 s each on 16 vCPUs (AMD EPYC, Intel Xeon)."]}